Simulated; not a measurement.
{"formula": "ZrGa2Al", "space_group": "P4/mmm", "property": "relaxed structure and formation energy", "method": {"name": "r²SCAN", "program": "dft", "known_error": "On alloys and other crystals with few anions or none in our tests, it missed measured formation enthalpies by 0.05 eV per atom and volumes by 1.5% on average. Its competing phases and elements may have used any of our builds. Put on one zero, their energies agreed within 0.13 meV per atom in nine of ten, but about one magnetic run in fifty ended in another state."}, "notes": ["A learned potential took the relaxation's first steps, and DFT finished it. No distortion of lower symmetry was looked for, except any that an order of spins or orbitals brings, so the crystal may be unstable against one.", "The hull is built from a list of measured and predicted phases of these elements, in the same method. Most of those were relaxed by a learned potential and then loosely by DFT, which in a few left the potential's cell as it was.", "In our tests the cohesive energies of 22 transition metals missed by 0.4 eV per atom on average, and a compound carries its elements' errors in proportion.", "The states at the Fermi level are averaged over about 0.1 eV.", "The formation energy is relative to ω-Zr (lower in r²SCAN than its usual form), α-Ga and fcc Al."], "caution": "Some of these results are doubtful; see the notes after them.", "values": {"formation_energy_eV_per_atom": -0.483, "energy_above_hull_meV_per_atom": 75, "cohesive_energy_eV_per_atom": 4.22, "band_gap_eV": 0.0, "states_at_fermi_level_per_eV_per_atom": 0.4, "unenhanced_sommerfeld_coefficient_mJ_per_K2_per_mol_of_atoms": 0.95, "density_g_per_cm3": 6.29, "volume_Å3_per_atom": 17.02, "magnetic_order": "none", "dimensions_of_bonding": 3, "is_polar": false, "nearest_neighbours_Å": {"Ga–Al": 2.87, "Zr–Ga": 2.87}, "neighbours": {"Zr": "8 Ga at 2.87 Å and 4 Al at 2.91 Å [cuboctahedron]", "Ga": "4 Zr at 2.87 Å, 4 Al at 2.87 Å and 4 Ga at 2.91 Å [cuboctahedron]", "Al": "8 Ga at 2.87 Å and 4 Zr at 2.91 Å [cuboctahedron]"}, "lowest_mixture_of_other_formulas": [{"formula": "Zr2Ga3Al3", "space_group": "I4mm", "share_of_atoms": 0.5, "formation_energy_eV_per_atom": -0.548, "structure_is_from": "our own calculations"}, {"formula": "Zr2Ga5Al", "space_group": "I-4m2", "share_of_atoms": 0.5, "formation_energy_eV_per_atom": -0.541, "structure_is_from": "our own calculations"}], "energy_above_that_mixture_meV_per_atom": 62}, "structure": {"cell": {"a": 4.122, "c": 4.005}, "sites": [["Zr", "1a", 0, 0, 0], ["Ga", "2e", 0, 0.5, 0.5], ["Al", "1c", 0.5, 0.5, 0]], "relaxed_in": "r²SCAN", "before_relaxation": {"source": "a calculated one from the Alexandria database", "space_group": "P4/mmm", "cell": {"a": 4.144, "c": 4.059}, "sites": [["Zr", "1a", 0, 0, 0], ["Ga", "2e", 0, 0.5, 0.5], ["Al", "1c", 0.5, 0.5, 0]]}}, "notes_on_the_results": {"notes": ["The crystal lies 75 meV per atom above another structure of this formula, one from our own calculations in space group I4/mmm. That structure has a formation energy of −0.557 eV per atom and 17.0 Å³ per atom, and is listed with 8 atoms in its primitive cell. On its own mesh of k-points, that structure's gap is zero in r²SCAN.", "No lower state came from starting with parallel or opposed spins."]}, "run_times": {"relaxation_and_ground_state": ["The learned potential PET-MAD, first guess at the structure, which DFT may not use (4 atoms): 10 s on 4 vCPUs (AMD EPYC).", "r²SCAN single point, 8 runs: from 6 s (4 atoms, 432 k-points, light settings) to 14 s (8 atoms, 216 k-points, spin-polarised, light settings) on 4 vCPUs (Intel Xeon), summing to 82 s.", "r²SCAN relaxation (4 atoms, 588 k-points, 5 steps): 14 s on 4 vCPUs (Intel Xeon).", "r²SCAN relaxation (4 atoms, 3,168 k-points, 5 steps): 16 s on 16 vCPUs (Intel Xeon).", "r²SCAN single point with band energies (4 atoms, 640 k-points, bands at 283 k-points): 13 s on 4 vCPUs (Intel Xeon).", "Together these used 12 vCPU-minutes."]}}